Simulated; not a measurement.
{"formula": "YMg2Ga6", "space_group": "P6/mmm", "property": "orbital make-up of the electronic states", "method": {"name": "r²SCAN, with Löwdin's projections of the states", "program": "our DFT code", "known_error": "In our tests on 61 crystals, our DFT code and VASP agreed within 0.05 eV on a centre and 1 point on a share nine times in ten, but another choice of orbitals often changes a share by 10 to 60% of itself, and typically moves a centre by 0.1 eV, or by 0.3 for an early metal's d and 0.7 for a metal's p."}, "notes": ["Our DFT code projects the states on free atoms' orbitals, made orthogonal by Löwdin's method, and our own script averages over energy, so counts and shares are approximate.", "A shell's centre is the mean energy of the middle 80% of its filled states, over all its element's atoms, and its marks are the means around their 10% and 90% points. Its count includes its share of the bonds, so a formally empty shell has one too.", "Energies are from the Fermi level, and states are counted down to −17 eV. A shell may have gaps between its marks, so its centre is a mean and needn't be a level. Weight in a distant band can pull a mark far out, and the centre too.", "Densities of states are of both spins, and are converged to about 5%, except beside narrow peaks and in dips. Those at the Fermi level are averaged over about 0.1 eV, so beside a steep edge they take in its tail.", "The rest of the states lies in shells that aren't named, such as most elements' outer s, or in no orbital, as between the atoms. Most metals' empty p shells aren't projected on, so their neighbours' counts and shares take in part of that weight.", "The d shell of Y is wide enough to take in part of the neighbours' states, so its weight in the filled states and at the Fermi level can be too high."], "structure": {"cell": {"a": 7.633, "c": 3.375}, "sites": [["Y", "1a", 0, 0, 0], ["Mg", "2c", "1/3", "2/3", 0], ["Ga", "6k", 0.3375, 0, 0.5]], "relaxed_in": "r²SCAN", "starting_structure": "a calculated one from the Alexandria database"}, "values": {"filled_shells": {"Y 4d": {"electrons_per_atom": 2.4, "centre_eV": -2.49, "lower_mark_eV": -7.3, "upper_mark_eV": -0.2}, "Ga 4s": {"electrons_per_atom": 1.1, "centre_eV": -6.85, "lower_mark_eV": -9.8, "upper_mark_eV": -2.0}, "Ga 4p": {"electrons_per_atom": 2.4, "centre_eV": -3.57, "lower_mark_eV": -8.1, "upper_mark_eV": -0.8}}, "states_at_the_fermi_level_per_eV_per_atom": 0.33, "mean_states_per_eV_per_atom_in_ranges_from_the_fermi_level": {"−1.5 to 0 eV": 0.35, "−0.3 to 0 eV": 0.39, "0 to 0.3 eV": 0.29, "0 to 1.5 eV": 0.37}, "shares_at_the_fermi_level_percent": {"Ga 4p": 55, "Y 4d": 25, "Ga 4s": 12, "the rest": 9}, "states_at_the_fermi_level_per_eV_per_atom_of_its_element": {"Y 4d": 0.74, "Ga 4s": 0.059, "Ga 4p": 0.27}}, "ground_state": {"method": "r²SCAN", "program": "our DFT code", "energy_above_hull_meV_per_atom": 85, "magnetic_order": "none"}, "notes_on_the_results": {"notes": ["Within 1.5 eV of the Fermi level the density of states, per eV and atom and averaged over about 0.1 eV, is highest (0.44) at +1.35 eV. Within 1.5 eV of the Fermi level it is lowest (0.29) at +0.45 eV."]}, "run_times": {"this_property": ["Our DFT code, r²SCAN single point with density of states (9 atoms, 396 k-points, 1,900-point k-mesh for the density of states): 13 s on 16 vCPUs (AMD EPYC)."]}}